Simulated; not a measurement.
{"about": "The threshold displacement energy is the least kinetic energy that one atom of a crystal has to be given for a defect to be left behind. It decides which ions and electrons damage the crystal in plasma etching, ion implantation and electron microscopy, and it depends strongly on the direction of the kick.", "case": "Ga, bonded to 4 As, in InGaAs2 (CuAu-ordered zinc blende structure), kicked in one direction (random direction 1, along [−0.61 −1 0.69], 12° from pointing at a bonded neighbour)", "series": ["Displacing Ga, bonded to 4 As, in InGaAs2 (CuAu-ordered zinc blende structure), as the kick's direction (indexed in pseudo-cubic axes) changes", "Displacing an atom X, bonded to 4 Z, in crystals AXZ2 of the CuAu-ordered zinc blende structure, with the kick's direction fixed (random direction 1, along [−0.61 −1 0.69], 12° from pointing at a bonded neighbour), as the crystal changes"], "method": "Born–Oppenheimer molecular dynamics in r²SCAN, in VASP (plane waves to 300 eV, the PAW files In_d_GW, Ga, As, one mean-value k-point, no spin, and Gaussian smearing of 0.1 eV), in a cell of 144 atoms at the lattice constants of r²SCAN. One atom of the relaxed crystal is given the kick, and our own velocity Verlet integrator moves the atoms on VASP's forces. Friction on the half of the atoms that lie farthest from the kick stands in for the rest of the crystal. A trajectory ends once every atom is back on a site of its own element, though not necessarily its first one, or once the damage has stopped changing. What is left is then relaxed, and counts as damage if an atom is still out of place and the cell lies over 0.5 eV above the perfect one. The kick is raised in strides of 20%, or more while no atom gets far, and the first stride that leaves damage is halved. Where an atom first went over 1.8 bonds and came back, at under two thirds of the threshold, the kicks 9.5% on either side are tried too. This ordered crystal stands in for the alloy in chips, which is random.", "limits": "The nuclei are classical and start at rest, with no thermal or zero-point motion, which would blur the threshold. The electrons stay in their lowest state without spin, so excited states and doping play no part. The cell as a whole is neutral, though a vacancy and an interstitial in it can take opposite charges. Damage counts as lasting if it's still there at the end, however small the barrier to its healing, so much of it may not survive at room temperature. A stronger kick doesn't always leave more damage, and a narrow window of damage can be missed between the kicks that were tried, or below them.", "tests_of_the_method": "The cell's size, the friction and the rules for ending a trajectory were tested without DFT, on 180 thresholds in eight classical models of Si, diamond, SiC, GaN, CdTe, quartz and MgO, against longer runs in cells of about 4,000 atoms with no friction, and with the damage relaxed in both. Of the thresholds for any damage, 60% were the same and 86% within 20%, but 8% differed by over a factor of 1.5, and those for a vacancy and an interstitial did about as well. In the same models a search in steps of 9.5% found a lower window of damage in a tenth of the cases, a median 30% lower. The PAW files' errors at short range are from two free atoms' energy in r²SCAN, in VASP at 400 eV, less that with all electrons, in PySCF. Of 24 relaxed vacancy–interstitial pairs that were drawn at random (in Al2O3, AlN, GaAs, Ge, MgO, Si3N4, SiC, SiGe, SiO2), and run for 0.5 ps at about 250 K, 24 lasted. ", "lab_check": "In tetrahedral semiconductors this method passed its check against measurements. It sets r²SCAN's least threshold for a vacancy and an interstitial, over 10 to 16 directions, against one study's least threshold for each atom, as measured by irradiation with electrons: Si in Si, 10.4 against 12.9 eV (−19%, Loferski and Rappaport, Phys. Rev. 111, 432 (1958)); Ge in Ge, 9.52 against 14.5 eV (−34%, Loferski and Rappaport, Phys. Rev. 111, 432 (1958)); C in diamond, 31.1 against 35 eV (−11%, Phys. Rev. B 14, 3690 (1976)); C in SiC (3C), 18 against 21 eV (−14%, Limoge, C. R. Physique 9, 370 (2008)); As in GaAs, 10.4 against 10 eV (+4%, Barry et al., IEEE Trans. Nucl. Sci. 37, 1726 (1990)); P in InP, 10.4 against 8 eV (+30%, Massarani and Bourgoin, Phys. Rev. B 34, 2470 (1986)); Ga in GaN, 23.7 against 19 eV (+25%, IEEE Trans. Nucl. Sci. (2002)). The median error is 19%, against a pass mark of 25%. Of the 13 pairs whose measured values differ by a factor of 1.5 or more, 11 are in the right order, against a mark of 80%, and the error in their log ratios is 32% of those ratios' size, against a mark of 50%. Our rule for an empty site was changed after InP's first results had been seen. That is 7 of the 14 atoms that were planned, and the rest were left out for their cost and their little use in chips. Indium in InP wasn't among them, as its two measurements disagree (3 to 4 eV, and 6.7), but our 10.4 eV is at least 55% over both, and with 6.7 the pairs' order would just miss its mark. Our damage may be among any element and has to last only a picosecond or less, whereas a measurement is put down to one element, and sees only defects that last far longer.", "crystal_in_r²SCAN": {"name": "InGaAs2 (CuAu-ordered zinc blende structure)", "axes_in_which_directions_are_indexed_Å": {"a": [4.153, 4.153, 0.0], "b": [-4.153, 4.153, 0.0], "c": [0.0, 0.0, 5.921]}, "volume_per_atom_Å³": 25.53, "masses_Da": {"In": 114.82, "Ga": 69.72, "As": 74.92}, "shortest_distance_between_the_supercell's_images_Å": 17.2, "the_struck_atom's_bonds_Å": {"As": [2.48, 2.48, 2.48, 2.48]}, "the_struck_atom's_Bader_charge": 0.68, "mean_Bader_charges": {"In": 0.78, "Ga": 0.68, "As": -0.73}}, "direction": {"name": "random direction 1, along [−0.61 −1 0.69], 12° from pointing at a bonded neighbour", "unit_vector": [0.202, -0.836, 0.511], "atoms_near_its_line": [{"element": "As", "ahead_Å": 2.43, "aside_Å": 0.51}, {"element": "Ga", "ahead_Å": 3.47, "aside_Å": 2.28}, {"element": "In", "ahead_Å": 3.67, "aside_Å": 1.99}]}, "threshold_displacement_energy_in_r²SCAN": {"for_any_lasting_damage": {"eV": 15.0, "between_eV": [14.3, 15.7]}, "for_a_vacancy_and_an_interstitial": {"eV": 15.0, "between_eV": [14.3, 15.7]}, "about": "Each is the middle of the two kicks that it lies between. The second needs an empty site: one that is left over when as many sites as possible are each given an atom of their own, within 0.8 of their shortest bond, or 0.65 for an atom of another element that has a nearer site. The second is usually sought up to three times the first, or 153 eV. The first also counts switched bonds and swapped atoms, if they cost over 0.5 eV. Either counts damage among any of the crystal's elements, and not only the struck one."}, "kicks_tried_in_r²SCAN": [{"kick_eV": 6.91, "outcome": "no damage: the crystal healed", "farthest_move_of_the_struck_atom_Å": 0.89, "most_kinetic_energy_of_another_atom_eV": 4.3, "fs": 315, "steps": 61, "drift_in_energy_as_percent_of_the_kick": 0.0}, {"kick_eV": 8.29, "outcome": "no damage: the crystal healed", "farthest_move_of_the_struck_atom_Å": 0.95, "most_kinetic_energy_of_another_atom_eV": 5.3, "fs": 345, "steps": 68, "drift_in_energy_as_percent_of_the_kick": -0.3}, {"kick_eV": 9.95, "outcome": "no damage: the crystal healed", "farthest_move_of_the_struck_atom_Å": 1.02, "most_kinetic_energy_of_another_atom_eV": 6.5, "fs": 627, "steps": 102, "drift_in_energy_as_percent_of_the_kick": 0.7}, {"kick_eV": 11.9, "outcome": "no damage: the crystal healed", "farthest_move_of_the_struck_atom_Å": 1.2, "most_kinetic_energy_of_another_atom_eV": 8.0, "fs": 696, "steps": 115, "drift_in_energy_as_percent_of_the_kick": -1.0}, {"kick_eV": 14.3, "outcome": "no damage: the crystal healed, after 2 As atoms had changed places", "farthest_move_of_the_struck_atom_Å": 1.5, "most_kinetic_energy_of_another_atom_eV": 9.8, "fs": 1122, "steps": 179, "drift_in_energy_as_percent_of_the_kick": -1.3}, {"kick_eV": 15.7, "outcome": "damage (empty sites: 1 As; atoms between sites or sharing one: 2 As)", "farthest_move_of_the_struck_atom_Å": 1.66, "most_kinetic_energy_of_another_atom_eV": 10.8, "stored_energy_eV": 5.38, "fs": 980, "steps": 163, "drift_in_energy_as_percent_of_the_kick": -1.9}, {"kick_eV": 17.2, "outcome": "damage (empty sites: 1 As; atoms between sites or sharing one: 2 As)", "farthest_move_of_the_struck_atom_Å": 1.84, "most_kinetic_energy_of_another_atom_eV": 12.0, "stored_energy_eV": 5.93, "fs": 1159, "steps": 191, "drift_in_energy_as_percent_of_the_kick": -1.8}], "course_of_the_weakest_damaging_kick_in_r²SCAN": {"kick_eV": 15.7, "columns": ["fs", "the struck atom's distance from its site, Å", "its kinetic energy, eV", "the cell's potential energy, eV"], "rows": [[6.45, 0.42, 14.54, 1.13], [8.22, 0.53, 13.6, 2.03], [11.99, 0.75, 10.31, 4.99], [19.53, 1.05, 2.59, 8.06], [27.42, 1.15, 1.51, 3.48], [38.16, 1.21, 1.5, 3.33], [58.98, 1.34, 0.58, 6.63], [87.72, 1.51, 0.43, 9.05], [132.87, 1.66, 0.2, 11.01], [192.89, 1.56, 0.08, 12.78], [290.39, 0.99, 0.6, 10.81], [440.39, 0.61, 0.09, 9.56], [650.39, 1.05, 0.03, 9.09], [980.39, 0.57, 0.02, 7.83]], "highest_potential_energy": {"eV": 12.78, "as_percent_of_the_kick": 81, "fs": 192.9, "the_struck_atom's_distance_from_its_site_Å": 1.56}, "most_kinetic_energy_of_another_atom": {"element": "As", "eV": 10.84, "fs": 31.7}, "closest_approaches_Å": {"As–As": 2.29, "As–Ga": 1.67, "As–In": 2.32, "Ga–Ga": 2.97, "Ga–In": 2.75, "In–In": 2.76}, "error_of_the_PAW_files_for_two_free_atoms_that_close_as_percent_of_the_kick": {"As–Ga": 0.9}}, "what_it_leaves_in_r²SCAN": {"kick_eV": 15.7, "the_struck_atom_ends": "on its own site, 0.5 Å from its start", "empty_sites": [{"element": "As", "from_the_struck_atom's_site_Å": 2.48}], "atoms_out_of_place": 2, "those_atoms": [{"atom": "another As (number 3)", "moved_Å": 6.8, "nearest_site": "As", "from_that_site_Å": 1.39, "from_the_nearest_empty_site_or_its_periodic_image_Å": 6.8, "shares_that_site_with_number": 114, "neighbours_Å": [["Ga", 2.35], ["As", 2.51], ["In", 2.72], ["In", 2.74]]}, {"atom": "another As (number 114)", "moved_Å": 1.34, "nearest_site": "As", "from_that_site_Å": 1.34, "from_the_nearest_empty_site_or_its_periodic_image_Å": 7.55, "shares_that_site_with_number": 3, "neighbours_Å": [["Ga", 2.35], ["As", 2.51], ["In", 2.69], ["In", 2.71]]}], "atoms_that_took_a_like_atom's_site": 0, "stored_energy_eV": 5.38, "stored_as_percent_of_the_kick": 34}, "energies_by_method": {"about": "Single points in VASP, without spin, on the r²SCAN structures from the kick of 15.7 eV, each less the perfect cell's energy in the same method. They show how far the methods agree on the energies behind the threshold, and aren't thresholds themselves.", "potential_energy_of_its_highest_frame": {"r²SCAN": {"eV": 12.78}, "PBEsol": {"eV": 11.17, "percent_over_r²SCAN": -12.6}, "RPBE": {"eV": 11.77, "percent_over_r²SCAN": -7.9}, "HSE06": {"eV": 13.06, "percent_over_r²SCAN": 2.2}, "with_other_settings": {"r²SCAN on four k-points": {"eV": 12.64, "percent_over_r²SCAN": -1.2}}, "the_methods_agree_on_its_sign": true}, "energy_stored_in_the_relaxed_damage": {"r²SCAN": {"eV": 5.38}, "PBEsol": {"eV": 4.79, "percent_over_r²SCAN": -11.0}, "RPBE": {"eV": 5.05, "percent_over_r²SCAN": -6.2}, "HSE06": {"eV": 5.44, "percent_over_r²SCAN": 1.1}, "with_other_settings": {"r²SCAN on four k-points": {"eV": 5.27, "percent_over_r²SCAN": -2.0}}, "the_methods_agree_on_its_sign": true}, "spin": "In r²SCAN, a start from parallel moments on the atoms around the damage finds no lower state with spin."}, "projectiles_from_r²SCAN's_threshold_for_any_damage": {"about": "The least energy with which each could hand a free atom of this element 15.0 eV, in one head-on collision. These aren't a real ion's thresholds: it loses energy on its way in and pushes on several atoms at once, but in a compound can hand on more by way of another element's atom.", "ions_eV": {"H": 267.0, "He": 73.0, "B": 32.3, "F": 22.3, "Ar": 16.2, "As": 15.0, "Xe": 16.6}, "electron_keV": 354.0}, "structures": {"about": "Lengths are in Å, positions are Cartesian, and atoms are counted from 0.", "primitive_cell": {"symbols": ["In", "Ga", "As", "As"], "cell": [[4.1531, 0.0, 0.0], [0.0, 4.1531, 0.0], [0.0, 0.0, 5.9211]], "positions": [[0.0, 0.0, 0.0], [2.0765, 2.0765, 2.9606], [0.0, 2.0765, 1.5979], [2.0765, 0.0, 4.3232]]}, "struck_atom_of_the_primitive_cell": 1, "supercell_in_primitive_vectors": [[3, 0, 2], [0, 3, 2], [-3, 0, 2]], "struck_atom_of_the_supercell": {"number": 1, "starts_at": [-6.23, 2.077, 14.803]}, "supercell_after_the_kick_of_15.7_eV": {"symbols": ["In", "Ga", "As", "As", "In", "Ga", "As", "As", "In", "Ga", "As", "As", "In", "Ga", "As", "As", "In", "Ga", "As", "As", "In", "Ga", "As", "As", "In", "Ga", "As", "As", "In", "Ga", "As", "As", "In", "Ga", "As", "As", "In", "Ga", "As", "As", "In", "Ga", "As", "As", "In", "Ga", "As", "As", "In", "Ga", "As", "As", "In", "Ga", "As", "As", "In", "Ga", "As", "As", "In", "Ga", "As", "As", "In", "Ga", "As", "As", "In", "Ga", "As", "As", "In", "Ga", "As", "As", "In", "Ga", "As", "As", "In", "Ga", "As", "As", "In", "Ga", "As", "As", "In", "Ga", "As", "As", "In", "Ga", "As", "As", "In", "Ga", "As", "As", "In", "Ga", "As", "As", "In", "Ga", "As", "As", "In", "Ga", "As", "As", "In", "Ga", "As", "As", "In", "Ga", "As", "As", "In", "Ga", "As", "As", "In", "Ga", "As", "As", "In", "Ga", "As", "As", "In", "Ga", "As", "As", "In", "Ga", "As", "As", "In", "Ga", "As", "As"], "cell": [[12.4592, 0.0, 11.8422], [0.0, 12.4592, 11.8422], [-12.4592, 0.0, 11.8422]], "positions": [[-8.27, 0.02, 11.77], [-6.23, 2.53, 14.53], [-8.32, 2.07, 13.42], [-7.03, -6.22, 18.8], [-8.32, 4.2, 11.83], [-6.22, 6.3, 14.8], [-8.31, 6.24, 13.46], [-6.23, 4.25, 16.22], [-8.34, 4.12, 17.8], [-6.27, 6.22, 20.74], [-8.3, 6.23, 19.36], [-6.23, 4.16, 22.12], [-8.32, 8.31, 17.76], [-6.23, 10.37, 20.69], [-8.32, 10.4, 19.35], [-6.23, 8.31, 22.08], [-4.12, 0.01, 5.92], [-2.06, 2.08, 8.86], [-4.14, 2.1, 7.5], [-2.07, 0.0, 10.21], [-4.17, 0.03, 11.76], [-2.09, 2.05, 14.88], [-4.13, 2.06, 13.44], [-2.36, 0.0, 16.26], [-4.73, -0.02, 17.67], [-2.11, 2.07, 20.69], [-4.2, 2.02, 19.33], [-2.08, 0.0, 22.06], [-4.11, 4.17, 11.85], [-2.06, 6.23, 14.82], [-4.13, 6.24, 13.46], [-2.05, 4.15, 16.19], [-4.11, 4.13, 17.79], [-2.23, 6.22, 20.76], [-4.24, 6.23, 19.36], [-2.11, 4.13, 22.1], [-4.1, 8.34, 11.9], [-2.04, 10.4, 14.84], [-4.12, 10.41, 13.49], [-2.04, 8.3, 16.18], [-4.13, 8.3, 17.75], [-2.07, 10.38, 20.7], [-4.15, 10.38, 19.34], [-2.08, 8.31, 22.09], [-4.14, 8.29, 23.66], [-2.1, 10.41, 26.72], [-4.09, 10.43, 25.22], [-2.11, 8.3, 28.03], [-0.02, 0.02, -0.02], [2.1, 2.05, 3.02], [0.02, 2.05, 1.65], [2.36, -0.01, 4.38], [0.18, -0.01, 5.92], [2.1, 2.05, 8.87], [0.03, 2.07, 7.51], [2.08, -0.01, 10.25], [-0.01, -0.02, 11.83], [2.03, 2.04, 14.76], [-0.06, 2.03, 13.44], [1.99, 0.01, 16.19], [-0.15, 0.01, 17.76], [2.05, 2.09, 20.72], [-0.02, 2.09, 19.35], [2.07, 0.01, 22.08], [-0.01, 4.15, 5.92], [2.12, 6.22, 8.9], [0.11, 6.23, 7.51], [2.09, 4.13, 10.25], [0.03, 4.12, 11.87], [2.07, 6.23, 14.79], [0.0, 6.23, 13.43], [2.06, 4.1, 16.08], [0.05, 4.19, 17.78], [1.8, 6.24, 20.9], [-0.22, 6.23, 19.43], [2.02, 4.12, 22.15], [-0.05, 4.12, 23.74], [2.06, 6.23, 26.65], [-0.01, 6.23, 25.29], [2.08, 4.15, 28.01], [0.01, 8.34, 11.87], [2.08, 10.42, 14.79], [0.01, 10.43, 13.44], [2.08, 8.36, 16.1], [0.06, 8.26, 17.78], [2.08, 10.39, 20.72], [0.02, 10.37, 19.35], [2.05, 8.35, 22.16], [-0.03, 8.34, 23.74], [2.07, 10.4, 26.67], [-0.04, 10.41, 25.34], [2.07, 8.31, 28.01], [-0.01, 8.31, 29.6], [2.07, 10.39, 32.56], [-0.01, 10.39, 31.19], [2.07, 8.32, 33.92], [4.69, -0.03, 5.84], [6.23, 2.11, 8.9], [4.19, 2.01, 7.5], [6.24, -0.01, 10.23], [4.17, -0.01, 11.83], [6.26, 2.04, 14.75], [4.14, 2.04, 13.44], [6.23, 0.01, 16.18], [4.12, 0.03, 17.76], [6.26, 2.12, 20.7], [4.14, 2.1, 19.39], [6.24, 0.01, 22.02], [4.15, 4.12, 11.86], [6.23, 6.16, 14.78], [4.15, 6.22, 13.43], [6.24, 4.07, 16.1], [4.14, 4.08, 17.71], [6.52, 6.25, 20.89], [2.92, 6.22, 18.83], [6.26, 4.14, 22.14], [4.15, 8.29, 11.82], [6.27, 9.91, 14.43], [4.15, 10.42, 13.39], [6.22, 8.26, 16.15], [4.11, 8.39, 17.79], [6.26, 10.34, 20.75], [4.19, 10.42, 19.39], [6.27, 8.33, 22.19], [4.15, 8.31, 23.72], [6.23, 10.41, 26.66], [4.15, 10.4, 25.3], [6.23, 8.34, 28.02], [8.32, -0.02, 11.82], [10.4, 2.06, 14.84], [8.35, 2.03, 13.43], [10.48, 0.0, 16.22], [8.3, 4.13, 11.87], [10.38, 6.23, 14.82], [8.31, 6.23, 13.44], [10.36, 4.15, 16.18], [8.27, 4.21, 17.78], [10.57, 6.24, 20.77], [8.56, 6.23, 19.45], [10.44, 4.14, 22.1], [8.28, 8.27, 17.83], [10.37, 10.39, 20.69], [8.27, 10.41, 19.33], [10.41, 8.33, 22.1]]}}, "run_times": ["r²SCAN relaxation of the crystal's own cell in VASP (4 atoms): 435 s on 16 vCPUs (Intel Xeon).", "r²SCAN relaxation in VASP (144 atoms): 983 s on 32 vCPUs (AMD EPYC).", "a leg of a r²SCAN trajectory in VASP, 27 runs (144 atoms): 1,060 to 3,757 s each on 32 vCPUs (AMD EPYC, Intel Xeon).", "r²SCAN relaxation after a trajectory, in VASP, 2 runs (144 atoms): 1,090 to 1,584 s each on 32 vCPUs (AMD EPYC).", "single points in VASP (r²SCAN, PBEsol, RPBE), 3 runs (144 atoms): 468 to 611 s each on 32 vCPUs (AMD EPYC, Intel Xeon).", "single point in VASP (r²SCAN), 4 runs (144 atoms): 819 to 1,924 s each on 32 vCPUs (AMD EPYC).", "single points in VASP (r²SCAN, HSE06), 3 runs (144 atoms): 8,226 to 9,961 s each on 32 vCPUs (AMD EPYC, Intel Xeon).", "r²SCAN single point in VASP, with Bader's charges by critic2 (144 atoms): 457 s on 32 vCPUs (Intel Xeon)."]}